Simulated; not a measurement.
{"formula": "Sr2Rh4PtB4", "space_group": "Fmmm", "property": "surface energy and work function", "of": {"face": "(1 1 1)", "terminations": ["Rh, with Sr at 0.65 Å beneath it as cut", "Sr, with B at 0.27 Å beneath it as cut"]}, "method": {"name": "r²SCAN on a slab", "program": "dft", "known_error": "In our r²SCAN tests, work functions were 0.2 eV too low on average and up to 0.7 (37 faces of 16 crystals), and five elements' mean surface energies within 21% of measurement; compounds' are untested."}, "notes": ["The surface stress is rough: in our test on one face of a metal, it went from 0.8 to 1.9 N/m with the mesh and the thickness.", "The slab's two sides differ, so its energy and stress are their means, and any pair of numbers is in the order of the terminations.", "The slab is bare and stoichiometric. A learned potential (PET-OMat) chose its cut and starting positions, from which r²SCAN relaxed it, with its middle held. A reconstruction may have been missed, and no other thickness was tried.", "The values leave out spin–orbit coupling."], "structure": {"cell": {"a": 5.571, "b": 10.057, "c": 11.302}, "sites": [["Sr", "8i", 0, 0, 0.3553], ["Rh", "8e", 0.25, 0.25, 0], ["Rh", "8f", 0.25, 0.25, 0.25], ["Pt", "4a", 0, 0, 0], ["B", "16m", 0, 0.1668, 0.1289]], "relaxed_in": "r²SCAN", "starting_structure": "a calculated one, made by putting other elements into a structure from the Materials Project or the Crystallography Open Database and relaxing it with the learned potential PET-OMat", "slab": {"atoms": 33, "thickness_A": 13.4, "surface_cell": {"a": 5.75, "b": 6.3, "gamma": 77.6}}}, "values": {"mean_surface_energy_J_per_m2": 1.75, "work_function_eV": [3.38, 2.63], "mean_tensile_surface_stress_averaged_over_directions_N_per_m": 1.7, "outer_atoms_move_out_from_slab_middle_A": [{"Rh": -0.12}, {"Sr": 0.1}]}, "ground_state": {"method": "r²SCAN", "program": "dft", "energy_above_hull_meV_per_atom": 0, "magnetic_order": "none"}, "notes_on_the_results": {"notes": ["The cut breaks 17.0 Sr–B (3.26 to 3.36 Å), 17.0 Sr–Rh (3.11 to 3.31 Å), 11.3 Rh–B (2.12 to 2.18 Å), 8.5 Rh–Rh (2.79 to 2.83 Å), 5.7 Sr–Pt (3.23 Å), 5.7 Sr–Sr (3.27 to 3.66 Å) and 2.8 Rh–Pt (2.87 Å) bonds per nm², for the two new faces together.", "Another cut of this face gives 1.72 J/m²."]}, "run_times": {"this_property": ["The learned potential PET-OMat, first guess at the structure, which DFT may not use (11 atoms): 8 s on 4 vCPUs (AMD EPYC).", "The learned potential PET-OMat, screening and relaxations of candidate slabs, 3 runs (at most 112 atoms): from 33 s (1 face) to 6.8 min (14 faces) on 16 vCPUs (AMD EPYC), summing to 8.8 min.", "r²SCAN relaxation in a fixed cell, 5 runs (cell with vacuum): from 22 s (22 atoms, 49 k-points, 5 steps) to 1.9 min (66 atoms, 24 k-points, 5 steps) on 16 vCPUs (AMD EPYC), summing to 5.9 min.", "r²SCAN single point, 9 runs: from 18 s (11 atoms, 1,200 k-points) to 2.2 min (66 atoms, 54 k-points, cell with vacuum) on 16 vCPUs, summing to 10 min.", "Together these used 6.7 vCPU-hours.", "These runs were for 5 cuts of its faces together."]}}